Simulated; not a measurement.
{"material": "amorphous SiO₂/largely crystalline HfO₂ with an oxide layer of 75% Ta and 25% Ba", "family": "dipole layers between amorphous silica and largely crystalline hafnia", "design": {"dopant": "Ta", "codopant": "Ba", "share": 25}, "added_cations_1e14_per_cm2": {"Ba": 1.81, "Ta": 5.44}, "method": "Learned potentials made this structure. NEP89 quenched the two films, and PET-MAD relaxed them, and then, with every mass set to 25 u, melted the middle of the stack at 5000 K, held it at 3200 K for 4.5 ps, cooled it to 1400 K in 9 ps and then to 100 K, and relaxed it. r²SCAN at 500 eV (PAW, Γ point, dipole correction) then relaxed it for up to 12 steps, towards 0.12 eV/Å. Atoms tagged 0 stayed where the potentials put them, and those tagged 2 moved as one body. The undoped stacks' and crystalline oxides' values were calculated beforehand in the DFT code, with the same PAW files. A threshold shift is the vacuum step of a blank, which is the same stack with a layer of HfO₂, less this stack's.", "check_against_measurements": "This method missed its check: for six elements, differences between mean shifts were 0.32 V off, where 0.25 was allowed and predicting no change gives 0.44. That supports a large change's direction, and not its size. The other quantities are unchecked. No measured shift was compared for Ba.", "limits": "There is no silicon channel, gate metal or fixed charge, and the layer was put at the interface by hand. The potentials have no explicit long-range electrostatics. PET-MAD's energies favour large dipoles more than r²SCAN's do, so it probably exaggerates differences between layers. The slab's free faces can set its gap. The melt's height is fixed by an assumed volume for each oxide, which the added thickness mostly repeats.", "note": "This is one small glass. Its step scatters from glass to glass by 0.6 to 1.2 V, depending on the layer, so only the mean of many is a prediction. A state's shares are as the DFT code divides it among the atoms, and another division would give other shares.", "zero_of_the_shifts": "The blank only adds HfO₂ to HfO₂, which should shift nothing, yet its vacuum step lies 0.26 ± 0.05 V from that of the stack with no layer, for an unknown cause. So the zero of these shifts is unsure by about that much, and those from the blank were mostly more negative than the measured ones.", "threshold_shift_of_all_cells_V": {"mean": -0.51, "standard_error": 0.082, "cells": 127, "mean_from_the_stack_with_no_layer": -0.246}, "r2SCAN": {"vacuum_step_hafnia_less_silica_eV": -1.05, "slab_gap_eV": 3.51, "highest_filled_state_shares": {"O": 0.95, "Si": 0.0, "Hf": 0.05, "Ta": 0.0, "Ba": 0.0}, "lowest_empty_state_shares": {"O": 0.35, "Si": 0.0, "Hf": 0.04, "Ta": 0.61, "Ba": 0.0}, "threshold_shift_V": -0.573, "largest_force_left_eV_per_angstrom": 0.269, "dopants": {"Ba": {"effective_coordination_number": 6.01, "oxygen_bond_angstrom": 2.728, "share_of_its_oxygens_on_Si": 0.47, "share_of_its_oxygens_on_Hf": 0.27}, "Ta": {"effective_coordination_number": 4.89, "oxygen_bond_angstrom": 1.932, "share_of_its_oxygens_on_Si": 0.13, "share_of_its_oxygens_on_Hf": 0.57}}, "Si_O_Si_bridges": 46, "oxygens_on_one_Si": 5, "O_O_bonds": 0}, "structure_from_the_learned_potentials": {"cell_angstrom": [10.5, 10.5, 30.0], "elements": "O Si O Si O O O Si Si Si Si O O O O O O O Si O O O O O O O O Si Si O O O Si Si Si Si O O O O O Si O Si Si O O Si O O O Si Si Si O O Si O O O O O O O O O O Si Si O O Si O O O O Hf O Hf O Hf O O O O O O O Hf O O O O Hf O Hf Hf Hf Hf Hf O O O O O O O O Hf Hf O O O O O O O O Hf Hf O O Hf O Hf O O Hf O Hf O Hf O O Hf O Hf O Hf Hf O Hf O O O O O Ta O O O Ba Ta Ba Ta O O Ta O Ta O O O O O O O Ta O", "tags": "1110001101110111100011001101110100101100111100011110000000010000010000011221121111111212211212212211222212111121112221121222222221121121221211221111111111111111111111111", "positions_angstrom": [[9.665, 3.314, 11.325], [3.344, 2.015, 12.269], [6.48, 2.359, 10.172], [8.991, 2.382, 6.513], [5.299, 9.043, 7.412], [9.316, 6.219, 5.427], [3.033, 7.16, 14.718], [9.142, 1.811, 11.611], [4.609, 7.704, 7.995], [2.349, 4.704, 11.647], [6.283, 1.67, 11.643], [1.715, 10.265, 10.206], [9.418, 9.768, 7.775], [10.316, 1.045, 12.401], [7.239, 5.454, 10.145], [3.374, 5.967, 11.834], [4.072, 5.584, 9.521], [3.86, 3.095, 8.301], [1.38, 1.75, 6.872], [6.755, 5.609, 5.42], [2.793, 3.499, 12.613], [4.604, 7.897, 9.652], [10.026, 8.776, 5.426], [5.055, 3.831, 6.161], [6.468, 4.829, 12.73], [8.75, 1.134, 10.17], [8.08, 2.36, 7.867], [3.62, 6.86, 10.462], [9.915, 4.899, 11.255], [8.88, 5.722, 12.202], [10.437, 7.407, 7.625], [7.707, 1.941, 12.458], [5.292, 5.45, 6.093], [2.692, 6.386, 6.444], [2.647, 0.859, 9.528], [8.342, 5.941, 9.053], [6.894, 7.386, 11.851], [9.776, 5.484, 9.753], [0.071, 2.704, 6.786], [8.96, 0.892, 5.809], [2.134, 4.182, 10.1], [0.965, 0.174, 13.188], [0.84, 5.229, 11.997], [1.202, 8.884, 10.782], [9.948, 10.167, 6.277], [8.339, 5.241, 7.612], [8.464, 3.611, 5.594], [7.515, 1.546, 9.156], [1.026, 9.18, 12.396], [2.436, 0.91, 13.026], [4.972, 2.026, 12.552], [4.161, 2.634, 6.778], [5.199, 0.071, 7.927], [8.218, 5.172, 5.993], [0.951, 0.298, 6.274], [2.693, 2.35, 6.107], [10.4, 7.28, 5.994], [2.547, 5.174, 7.537], [3.906, 0.121, 8.906], [10.282, 8.578, 10.075], [8.208, 7.57, 8.894], [5.4, 6.366, 7.46], [3.919, 6.022, 5.41], [6.625, 0.3, 8.635], [1.715, 1.569, 8.436], [3.199, 1.815, 10.686], [4.995, 1.237, 6.801], [9.597, 8.398, 8.625], [3.162, 4.442, 8.865], [3.12, 7.67, 7.338], [1.366, 6.71, 5.592], [7.243, 5.791, 11.772], [4.755, 0.102, 18.501], [1.805, 9.675, 24.586], [1.806, 6.178, 24.59], [3.538, 9.798, 15.701], [6.623, 9.585, 18.878], [1.804, 2.675, 24.586], [8.016, 9.814, 15.327], [10.264, 7.702, 18.829], [4.75, 1.034, 20.365], [0.234, 6.179, 20.855], [0.067, 2.535, 20.936], [5.134, 7.931, 18.655], [2.259, 4.935, 17.686], [4.21, 4.428, 22.576], [6.945, 9.794, 16.982], [9.46, 4.433, 22.575], [2.956, 7.926, 24.162], [2.732, 9.068, 19.697], [2.703, 7.372, 17.434], [9.464, 7.925, 22.577], [0.853, 2.444, 16.726], [2.952, 0.926, 24.159], [6.731, 0.928, 22.773], [1.359, 6.358, 18.908], [0.37, 9.676, 23.057], [5.621, 6.177, 23.061], [3.421, 9.334, 17.714], [9.1, 7.672, 20.461], [9.457, 0.932, 22.574], [1.485, 4.428, 22.772], [9.496, 9.68, 24.525], [9.494, 2.68, 24.526], [5.552, 6.25, 20.992], [9.498, 6.177, 24.532], [10.039, 0.894, 18.811], [2.842, 6.348, 20.143], [0.038, 0.618, 16.607], [6.537, 4.523, 20.434], [6.735, 4.429, 22.77], [4.848, 5.25, 16.354], [0.175, 6.468, 16.641], [7.66, 7.615, 18.495], [4.206, 0.927, 22.576], [7.057, 6.177, 24.589], [4.247, 9.678, 24.534], [8.818, 1.098, 15.65], [8.829, 1.05, 20.397], [8.202, 0.928, 24.158], [2.851, 1.406, 20.098], [4.247, 6.175, 24.53], [8.206, 7.926, 24.16], [1.49, 7.927, 22.77], [2.953, 4.425, 24.16], [7.054, 2.679, 24.587], [6.737, 7.926, 22.772], [5.617, 2.678, 23.06], [7.056, 9.676, 24.587], [1.374, 0.2, 19.702], [0.19, 9.741, 20.971], [5.618, 9.676, 23.061], [8.125, 3.162, 20.242], [8.199, 9.467, 20.296], [0.367, 2.678, 23.057], [8.631, 7.818, 15.246], [8.204, 4.428, 24.16], [1.481, 0.927, 22.77], [9.761, 4.308, 20.433], [0.369, 6.178, 23.06], [5.498, 2.824, 20.944], [4.155, 7.716, 20.514], [4.212, 7.933, 22.579], [4.244, 2.677, 24.529], [7.71, 5.952, 16.688], [8.243, 9.518, 13.18], [2.178, 7.642, 10.459], [6.125, 6.469, 17.491], [4.624, 8.539, 12.801], [1.695, 10.328, 17.696], [6.11, 9.658, 14.392], [0.262, 6.989, 13.981], [4.408, 8.541, 14.699], [7.262, 3.714, 14.815], [0.504, 4.245, 16.612], [8.203, 5.808, 20.49], [5.381, 7.65, 16.037], [6.559, 9.104, 12.537], [0.654, 10.403, 14.726], [9.131, 7.458, 17.061], [9.556, 9.324, 16.879], [9.613, 4.269, 15.457], [5.952, 4.999, 18.626], [6.927, 0.958, 19.618], [5.331, 9.601, 20.902], [6.203, 0.056, 11.392], [10.456, 4.686, 18.558], [3.104, 5.88, 16.209], [1.834, 4.827, 15.241]]}, "structure_after_r2SCAN": {"cell_angstrom": [10.5, 10.5, 30.0], "elements": "O Si O Si O O O Si Si Si Si O O O O O O O Si O O O O O O O O Si Si O O O Si Si Si Si O O O O O Si O Si Si O O Si O O O Si Si Si O O Si O O O O O O O O O O Si Si O O Si O O O O Hf O Hf O Hf O O O O O O O Hf O O O O Hf O Hf Hf Hf Hf Hf O O O O O O O O Hf Hf O O O O O O O O Hf Hf O O Hf O Hf O O Hf O Hf O Hf O O Hf O Hf O Hf Hf O Hf O O O O O Ta O O O Ba Ta Ba Ta O O Ta O Ta O O O O O O O Ta O", "tags": "1110001101110111100011001101110100101100111100011110000000010000010000011221121111111212211212212211222212111121112221121222222221121121221211221111111111111111111111111", "positions_angstrom": [[9.507, 3.22, 11.295], [3.201, 1.915, 12.284], [6.413, 2.33, 10.144], [8.991, 2.382, 6.513], [5.299, 9.043, 7.412], [9.316, 6.219, 5.427], [2.372, 6.628, 14.305], [9.012, 1.713, 11.583], [4.609, 7.704, 7.995], [2.212, 4.593, 11.608], [6.126, 1.562, 11.559], [1.688, 10.158, 10.101], [9.418, 9.768, 7.775], [10.213, 0.939, 12.313], [7.198, 5.306, 10.003], [3.282, 5.752, 11.861], [4.025, 5.601, 9.588], [3.86, 3.095, 8.301], [1.38, 1.75, 6.872], [6.755, 5.609, 5.42], [2.61, 3.375, 12.612], [4.625, 7.888, 9.643], [10.026, 8.776, 5.426], [5.055, 3.831, 6.161], [6.275, 4.456, 12.467], [8.686, 1.061, 10.125], [8.08, 2.36, 7.867], [3.693, 6.902, 10.685], [9.798, 4.795, 11.241], [8.678, 5.575, 12.14], [10.437, 7.407, 7.625], [7.554, 1.718, 12.394], [5.292, 5.45, 6.093], [2.692, 6.386, 6.444], [2.612, 0.799, 9.504], [8.342, 5.941, 9.053], [6.579, 7.058, 11.724], [9.747, 5.465, 9.77], [0.071, 2.704, 6.786], [8.96, 0.892, 5.809], [2.078, 4.093, 10.05], [0.829, 0.064, 13.118], [0.704, 5.133, 11.981], [1.221, 8.782, 10.719], [9.948, 10.167, 6.277], [8.339, 5.241, 7.612], [8.464, 3.611, 5.594], [7.483, 1.554, 9.136], [1.019, 9.099, 12.327], [2.303, 0.807, 13.071], [4.845, 1.907, 12.555], [4.161, 2.634, 6.778], [5.199, 0.071, 7.927], [8.218, 5.172, 5.993], [0.951, 0.298, 6.274], [2.693, 2.35, 6.107], [10.4, 7.28, 5.994], [2.547, 5.174, 7.537], [3.906, 0.121, 8.906], [10.258, 8.518, 10.085], [8.208, 7.57, 8.894], [5.4, 6.366, 7.46], [3.919, 6.022, 5.41], [6.625, 0.3, 8.635], [1.715, 1.569, 8.436], [3.103, 1.717, 10.709], [4.995, 1.237, 6.801], [9.597, 8.398, 8.625], [3.162, 4.442, 8.865], [3.12, 7.67, 7.338], [1.366, 6.71, 5.592], [7.065, 5.509, 11.631], [3.991, -0.478, 18.112], [0.993, 9.063, 24.186], [0.994, 5.565, 24.19], [3.005, 9.111, 15.25], [5.844, 8.999, 18.548], [0.991, 2.062, 24.186], [7.288, 9.336, 15.037], [9.471, 7.183, 18.429], [3.954, 0.447, 19.979], [-0.567, 5.61, 20.453], [-0.736, 1.931, 20.532], [4.336, 7.328, 18.186], [1.495, 4.453, 17.348], [3.398, 3.815, 22.176], [6.202, 9.214, 16.645], [8.648, 3.82, 22.175], [2.144, 7.313, 23.762], [1.962, 8.468, 19.274], [1.846, 6.885, 16.963], [8.651, 7.312, 22.177], [0.168, 1.963, 16.528], [2.14, 0.313, 23.759], [5.919, 0.315, 22.373], [0.565, 5.842, 18.546], [-0.442, 9.063, 22.657], [4.809, 5.564, 22.661], [2.662, 8.793, 17.274], [8.306, 7.08, 20.071], [8.644, 0.319, 22.174], [0.673, 3.815, 22.372], [8.684, 9.067, 24.125], [8.682, 2.067, 24.126], [4.752, 5.647, 20.575], [8.686, 5.564, 24.132], [9.271, 0.27, 18.442], [2.04, 5.782, 19.777], [-0.679, 0.171, 16.325], [5.756, 3.921, 20.035], [5.923, 3.816, 22.37], [4.045, 4.744, 16.015], [-0.644, 5.921, 16.213], [6.886, 7.056, 18.14], [3.394, 0.314, 22.176], [6.245, 5.564, 24.189], [3.435, 9.066, 24.134], [8.101, 0.595, 15.387], [8.049, 0.467, 20.027], [7.39, 0.315, 23.758], [2.067, 0.822, 19.724], [3.435, 5.562, 24.13], [7.394, 7.314, 23.76], [0.678, 7.314, 22.37], [2.14, 3.812, 23.76], [6.242, 2.066, 24.187], [5.925, 7.313, 22.372], [4.805, 2.066, 22.66], [6.244, 9.063, 24.187], [0.616, -0.408, 19.336], [-0.588, 9.122, 20.578], [4.806, 9.063, 22.661], [7.347, 2.572, 19.82], [7.417, 8.886, 19.949], [-0.445, 2.065, 22.657], [7.799, 7.327, 14.876], [7.392, 3.815, 23.76], [0.669, 0.314, 22.37], [8.975, 3.72, 20.041], [-0.443, 5.566, 22.66], [4.706, 2.23, 20.536], [3.381, 7.118, 20.111], [3.4, 7.32, 22.179], [3.432, 2.064, 24.129], [6.983, 5.416, 16.33], [7.76, 9.224, 12.912], [2.161, 7.53, 10.445], [5.369, 5.902, 17.096], [4.162, 7.995, 12.155], [1.002, 9.834, 17.322], [5.452, 9.173, 13.899], [-0.332, 7.171, 13.724], [3.825, 7.879, 14.18], [6.432, 3.244, 14.644], [-0.279, 3.726, 16.256], [7.412, 5.208, 20.109], [4.847, 7.016, 15.443], [6.141, 8.839, 12.133], [0.288, 10.169, 14.558], [8.355, 6.927, 16.671], [8.944, 8.775, 16.366], [8.793, 3.56, 15.203], [5.265, 4.404, 18.197], [6.151, 0.37, 19.244], [4.548, 8.983, 20.485], [5.874, -0.018, 11.222], [9.665, 4.182, 18.187], [2.288, 5.343, 15.83], [1.048, 4.282, 14.885]]}, "run_times": ["melt and quench of 2 cells with the learned potential PET-MAD, 64 runs (169 atoms): 2,035 to 5,130 s each on 4 vCPUs (AMD EPYC, Intel Xeon).", "r²SCAN relaxation, 128 runs (169 atoms): 124 to 1,449 s each on 16 vCPUs (AMD EPYC, Intel Xeon).", "HSE06 single point, 4 runs (169 atoms): 440 to 736 s each on 16 vCPUs (AMD EPYC, Intel Xeon)."]}